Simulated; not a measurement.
{"formula": "Au4GaGe", "space_group": "P4/mmm", "property": "Mössbauer parameters", "of": {"nucleus": "197Au"}, "method": {"name": "r²SCAN", "program": "dft", "known_error": "Those of linear gold(I) were 11 to 38% too small, and those of square-planar gold(III) up to 1.9 mm/s off, most of all where the measured one is near zero."}, "notes": ["Spin–orbit coupling is left out, which can move the gradients at and beside Au. In our tests it moved some heavy elements' by next to nothing, and Bi's in Bi₂Se₃ by over half."], "structure": {"cell": {"a": 4.297, "c": 6.186}, "sites": [["Au", "4i", 0, 0.5, 0.2462], ["Ga", "1a", 0, 0, 0], ["Ge", "1d", 0.5, 0.5, 0.5]], "relaxed_in": "r²SCAN", "starting_structure": "a calculated one from the Alexandria database"}, "values": {"sites": {"Au": {"isomer_shift_mm_per_s": null, "quadrupole_splitting_mm_per_s": -0.19, "Vzz_1e21_V_per_m2": -1.67, "asymmetry": 0.69, "Vzz_axis": "at right angles to c"}}}, "ground_state": {"method": "r²SCAN", "program": "dft", "energy_above_hull_meV_per_atom": 92, "magnetic_order": "none"}, "notes_on_the_results": {"notes": ["The parameters are for atoms at rest. Velocities are for the γ ray of 77.3 keV. The splitting has the sign of eQVzz, for the ground level's tabulated quadrupole moment Q of +547 mb (Stone, IAEA, INDC(NDS)-0833, 2021).", "At Au the isomer shift comes out as +1.91 mm/s.", "At Au, a coarser mesh of k-points changes the quadrupole splitting by 0.01 mm/s.", "By Löwdin's projections in the DFT code, Au's d orbitals hold 9.65 electrons, and dxy + dx²−y² − (dxz + dyz)/2 − dz² is 0.00, with z along the axis of Vzz. These counts move charge from anions to cations, so they compare only between sites with like neighbours, and to about 0.03 electron. A positive imbalance makes Vzz more positive, but uneven p orbitals, which aren't counted, often outweigh it.", "The isomer shift is against a source in Pt, from the density at the nucleus by a straight line that is fitted to the measured shifts of 12 sites. It misses those by nearly a fifth of their range, so the shift isn't given as a value."]}, "run_times": {"this_property": ["r²SCAN single point with electric field gradients (6 atoms, 3,528 k-points): 63 s on 4 vCPUs (Intel Xeon).", "r²SCAN single point with electric field gradients on a coarser k-mesh as a check (6 atoms, 1,694 k-points): 49 s on 4 vCPUs (Intel Xeon).", "r²SCAN single point (6 atoms, 768 k-points): 20 s on 4 vCPUs (Intel Xeon).", "Together these used 8.8 vCPU-minutes."]}}